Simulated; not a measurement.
{"formula": "RbAc2PaS6", "space_group": "R3", "property": "spin–orbit splittings at the band edges", "method": {"name": "r²SCAN with spin–orbit coupling", "program": "dft", "known_error": "In our tests on 11 semiconductors with no atom heavier than tellurium, r²SCAN's split-off energies were typically 5% under the measured ones (in Carrier and Wei, arXiv:cond-mat/0403409), while its gaps are usually too narrow, and its spin splittings have had only one test against measurement (Sakano et al., arXiv:1205.3005)."}, "notes": ["The bands, and so the gap, were made self-consistent with spin–orbit coupling, with no atom moved.", "Coordinates of k are in the reciprocal axes of the conventional cell.", "The remaining notes are on the crystal's structure and ground state.", "Few compounds of Pa have been made, so a missing competing phase is likelier than usual.", "The gap in r²SCAN+rVV10 is typically 20 to 30% too narrow, by our tests.", "With spin–orbit coupling a gap in r²SCAN+rVV10 is usually too narrow, so it needn't be nearer the real one than the gap without."], "values": {"r²SCAN_gap_without_the_coupling_eV": 2.24, "r²SCAN_gap_with_the_coupling_eV": 2.06, "valence_top_at": "near k = (0.02, 0.02, 1.5)", "conduction_bottom_at": "near k = (0, 0, 0.81)", "valence_spin_splitting_meV": 10, "valence_spin_splitting_coefficient_α_eV_Å": 0.14, "conduction_spin_splitting_meV": 28}, "structure": {"cell": {"a": 7.492, "c": 19.459}, "sites": [["Rb", "3a", 0, 0, 0], ["Ac", "3a", 0, 0, 0.2158], ["Ac", "3a", 0, 0, 0.7349], ["Pa", "3a", 0, 0, 0.5305], ["S", "9b", 0.041, 0.3481, 0.1269], ["S", "9b", 0.0914, 0.7119, 0.2861]], "relaxed_in": "r²SCAN+rVV10", "starting_structure": "a calculated one from the Alexandria database"}, "ground_state": {"method": "r²SCAN+rVV10", "program": "dft", "energy_above_hull_meV_per_atom": 84, "magnetic_order": "none"}, "notes_on_the_results": {"notes": ["Without the coupling, neither edge is a threefold level that lies clear of the other bands, so no split-off energy is given.", "Spins at the valence edge: the band's two branches lie 9.7 meV apart. The edge lies 0.035 Å⁻¹ from the zone-boundary point k = (0, 0, 1.5), where time reversal makes them meet, and 2.4 meV higher than the band there. Near that point they part by 2αk, with a linear coefficient α of 0.14 eV Å across [0 0 1] and next to nothing along it. The spins mix Rashba's pattern with a radial one. Their component along any one axis makes up at most 49% of their squared length, with each direction of k weighted by its splitting squared. Rashba's pattern makes up 48% of the spins' squared length, with the same weights.", "Spins at the conduction edge: the band's two branches lie 28 meV apart, with their spins along [0 0 1]. The edge is a valley away from the k-points at which time reversal makes them meet, so it has no linear coefficient. Of such points the band comes nearest to the edge at the zone-boundary point k = (0, 0, 1.5), 13 meV higher, near which its branches part by 2αk, with α of 0.10 eV Å along [0 0 1] and under 0.05 across it."]}, "run_times": {"this_property": ["r²SCAN single point, 2 runs (10 atoms): 20 s (3×3×3 k-mesh) and 60 s (5×5×5 k-mesh) on 4 vCPUs (Intel Xeon).", "r²SCAN single point with band energies, 2 runs (10 atoms, 3×3×3 k-mesh): 29 s (bands at 10 k-points) and 56 s (bands at 42 k-points) on 4 vCPUs (Intel Xeon).", "r²SCAN+SOC single point with band energies (10 atoms, 3×3×3 k-mesh, with a search for the band edges over many further k-points): 4.0 min on 16 vCPUs (Intel Xeon).", "Together these used 74 vCPU-minutes."]}}